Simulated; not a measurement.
{"formula": "Mg4Pd2Cu", "space_group": "R-3m", "property": "plasma frequency and Fermi velocity", "method": {"name": "r²SCAN", "program": "The DFT code and BoltzTraP2 26.3.1", "known_error": "In our tests on 28 metals, its plasma frequencies missed the measured ones by 13% in the median and were mostly too high, most of all in the magnets Fe and FeSn, at 1.7 and 2.6 times the measured."}, "notes": ["BoltzTraP2 interpolated the bands from 512 irreducible k-points. The sums over the Fermi surface are at 300 K, without spin–orbit coupling. The plasma frequency is Drude's, unscreened. All electrons are taken to have one mean free path λ, which isn't calculated. Correlations that make electrons heavier are left out."], "structure": {"cell": {"a": 4.471, "c": 21.179}, "sites": [["Mg", "6c", 0, 0, 0.129], ["Mg", "6c", 0, 0, 0.3829], ["Pd", "6c", 0, 0, 0.2577], ["Cu", "3a", 0, 0, 0]], "relaxed_in": "r²SCAN", "starting_structure": "a calculated one from the Alexandria database"}, "values": {"plasma_frequency_eV": 6.28, "rms_fermi_velocity_1e5_m_per_s": 8.53, "resistivity_times_mean_free_path_1e-16_ohm_m2": 11.0, "lowest_plasma_frequency_eV": 5.93, "highest_plasma_frequency_eV": 6.44, "resistivity_times_mean_free_path_along_best_axis_1e-16_ohm_m2": 10.7, "resistivity_times_mean_free_path_along_worst_axis_1e-16_ohm_m2": 11.7}, "ground_state": {"method": "r²SCAN", "program": "dft", "energy_above_hull_meV_per_atom": 60, "magnetic_order": "none"}, "notes_on_the_results": {"notes": ["The plasma frequency is 6.44 eV in the ab plane and 5.93 along c, with a root mean square of 6.28. On their own k-mesh, these sums have 0.36 states per eV and atom at the Fermi level.", "The resistivity times λ is 10.7 × 10⁻¹⁶ Ω m² in the ab plane and 11.7 along c, with a harmonic mean of 11.0."]}, "run_times": {"this_property": ["r²SCAN single point with band energies, 2 runs (7 atoms, 392 k-points): 12 s (bands at 88 k-points) and 20 s (bands at 213 k-points) on 4 vCPUs (AMD EPYC).", "r²SCAN single point with band energies, 3 runs (7 atoms, 392 k-points): from 9 s (bands at 320 k-points) to 10 s (bands at 512 k-points) on 16 vCPUs (AMD EPYC), summing to 29 s.", "BoltzTraP2, band interpolation and Boltzmann transport, 3 runs (7 atoms, 5 bands): from 9 s (88 irreducible k-points) to 13 s (512 irreducible k-points) on 4 vCPUs (AMD EPYC), summing to 32 s.", "Together these used 12 vCPU-minutes."]}}